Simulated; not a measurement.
{"step": "Al(C2H5)2(acac)* → Al(C2H5)(acac)* + C2H5*", "abbreviations": {"acac": "acetylacetonate, C5H7O2"}, "face": "RuAl(110)", "about": "Part of a network of reactions for the thermal atomic layer deposition of RuAl on itself. The slab was cut from the crystal at rev-vdW-DF2's lattice (a = 2.993 Å), and is 6.3 Å thick, with its lowest 50% of atoms held and Al and Ru outermost. In rev-vdW-DF2 its surface energy is 42% above that of the lowest face that was tried, (100), at chemical potentials midway between those of the film's equilibria with its two neighbouring solids. In rev-vdW-DF2's tests of this slab with Cl, CO and an adatom, a finer k-mesh than the energies' moved an energy of adsorption by up to 0.007 eV (0.4%), a wider cell (where the site was the same) by 0.01 eV (0.6%), and more held layers by 0.05 eV (2.7%), where the percentages are of those energies' mean size. The clean slab has no moment in rev-vdW-DF2, but r²SCAN+rVV10 has a magnetic state that is 1 meV an atom lower, which isn't used.", "method": "Plane-wave PAW DFT in our DFT code. rev-vdW-DF2 made the structures and vibrations, from starts that learned potentials proposed, and r²SCAN+rVV10, optB88-vdW and RPBE are single points on those structures. optB88-vdW is close kin to rev-vdW-DF2, so their agreement shows little, and RPBE has no dispersion, so it binds large fragments too weakly. A star marks what is adsorbed. Each fragment is alone in its cell on a clean face, where a film that grows is crowded and rough. Energies are electronic, with no zero-point energy unless they say so. The slab is Al56Ru56, with its lowest 56 atoms held, in a cell of 1.77 nm² by 25 Å, with a dipole correction. Its k-mesh is 2×2 shifted for structures and 3×3 shifted for energies, which are extrapolated from a Gaussian smearing of 0.2 eV. Each energy had a search for lower electronic states. rev-vdW-DF2's also tested for a magnet, and the other methods have spin only where it found one. Wavenumbers are with the slab held still, so by the reduced mass the stretch of a bond to one of its atoms is too low, by up to about half where that atom is much the lighter. Reactants and products are each at their lowest found, and apart, from runs that aren't among those timed here. Free molecules and solids were relaxed in rev-vdW-DF2 too, in cells and meshes of their own, and each method has one cutoff for them and the slab. Atoms count as bonded within 1.22 times the sum of their covalent radii plus 0.1 Å, and hollows of different stacking aren't told apart.", "search": "The learned potential PET-MAD began 18 scans and 40 guesses with the bonds half made, and refined the lowest, which it also tried at 24 other places. Another learned potential climbed from 32 copies of the lowest tops. A second search began from a low pose of Al(C2H5)2(acac)* that DFT had relaxed. DFT tried 3 of the lowest paths, and a lower one may exist. Moves between sites and conformers are taken to be faster than the step. One calculator jumped between all these structures, which is the likely cause of any warning on its trajectory's energy.", "known_errors": ["Against 15 barriers of small molecules on Ru, Rh, Ir and NiAl, derived from measurements (three are those of functionals that match molecular beams, one of them RPBE), the mean absolute error was 0.41 eV (46% of the mean size) in rev-vdW-DF2, 0.50 (55%) in r²SCAN+rVV10, 0.35 (39%) in optB88-vdW and 0.16 (18%) in RPBE. On average rev-vdW-DF2 put the 7 from the gas 0.56 eV (77%) too low, the 5 splittings on the surface 0.29 eV (31%) too low and the 3 recombinations 0.28 eV (22%) too high. In rev-vdW-DF2, 29 differences between them of over 0.2 eV (0.87 on average) were 58% off, and 86% had the right sign. So rev-vdW-DF2 missed our pass mark (0.2 eV and 25%, with differences under 50% off and 85% right in sign). RPBE met it. Trends between faces are barely tested. No measured case had a halogen, a precursor or a large ligand, or was on Mo or a silicide.", "In all 26 whole reactions that were checked against tabulated enthalpies (of metal halides, carbonyls and RuO₄), all four methods put the way from the gaseous precursor to the film too far uphill, by a mean 1.6 to 1.9 eV a molecule (47% to 57% of the mean size). Their spread doesn't show this error, and how it's shared among the steps is unknown.", "A random 162 steps were searched again on PET-MAD alone, about three times as hard and from another seed. In rev-vdW-DF2 its top was over 0.1 eV lower (about 14% of a typical barrier) in 24, and that much higher in 11. Only 10 of the lower ones were converged saddles that lead to the products, and those were at most 0.5 eV lower.", "As a test of the program alone, VASP made r²SCAN+rVV10 single points on the same structures for 1099 steps of smaller fragments without spin. Its barriers differed from our DFT code's by a mean 0.004 eV (0.6% of their mean size), and by at most 0.03."], "outcome": "The top is a saddle that was converged on DFT's forces, with a negative curvature along its mode. DFT relaxations from its two sides gave the structures before and after it. Those could stop at 0.05 eV/Å, so either may be a shelf and no true minimum.", "top_above_the_reactants_eV": {"rev-vdW-DF2": 0.07, "r²SCAN+rVV10": 0.1, "optB88-vdW": 0.08, "RPBE": 0.09, "range": "0.03 eV, of values near zero (0.03 eV without RPBE)"}, "top_above_the_free_molecule_eV": {"rev-vdW-DF2": -2.47, "r²SCAN+rVV10": -2.71, "optB88-vdW": -2.33, "RPBE": 0.26, "range": "2.97 eV, 153% of their mean size (0.38 eV without RPBE)", "signs": "differ, but only by RPBE's"}, "reaction_energy_eV": {"rev-vdW-DF2": -0.33, "r²SCAN+rVV10": -0.55, "optB88-vdW": -0.15, "RPBE": -0.22, "range": "0.40 eV, 128% of their mean size (0.40 eV without RPBE)", "signs": "agree"}, "rates": {"about": "By transition-state theory, at kT/h over the highest in free energy of the top and the two sides, with no tunnelling, diffusion or count of equivalent paths. Where two fragments meet, a constant is per site, and is to be multiplied by both coverages. The adsorbate's atoms vibrate harmonically on a rigid slab, with imaginary modes and those under 50 cm⁻¹ raised to that, which understates the entropy of what is loosely bound.", "°C": [200, 300, 400], "forward": {"rev-vdW-DF2_zero_point_change_to_the_top_eV": -0.03, "rev-vdW-DF2_prefactor_over_the_top_at_300_°C_per_s": "4.2e+12", "log10_rate_constant_per_s": {"rev-vdW-DF2": [12.2, 12.3, 12.3], "r²SCAN+rVV10": [11.9, 12.0, 12.1], "optB88-vdW": [12.0, 12.2, 12.2], "RPBE": [12.0, 12.1, 12.2], "range": [0.3, 0.3, 0.2], "range_without_RPBE": [0.3, 0.3, 0.2]}}, "backward": {"rev-vdW-DF2_zero_point_change_to_the_top_eV": 0.09, "rev-vdW-DF2_prefactor_over_the_top_at_300_°C_per_s": "2.2e+13", "log10_rate_constant_per_s": {"rev-vdW-DF2": [8.1, 9.1, 9.8], "r²SCAN+rVV10": [5.4, 6.9, 7.9], "optB88-vdW": [9.9, 10.5, 11.0], "RPBE": [9.0, 9.9, 10.4], "range": [4.5, 3.6, 3.1], "range_without_RPBE": [4.5, 3.6, 3.1]}}, "from_the_gas": {"about": "Of an ideal gas that is trapped at every collision, and then either leaves or takes this step, on 15 sites a nm².", "collisions_per_site_and_s_at_10_Pa": [5900.0, 5400.0, 5000.0], "log10_chance_per_collision": {"rev-vdW-DF2": [0.0, 0.0, 0.0], "r²SCAN+rVV10": [0.0, 0.0, 0.0], "optB88-vdW": [0.0, 0.0, 0.0], "RPBE": [-10.9, -10.5, -10.1], "range": [10.9, 10.5, 10.1], "range_without_RPBE": [0.0, 0.0, 0.0]}}}, "in_rev-vdW-DF2": {"apart": {"Al(C2H5)2(acac)*": "Al to 2 Al and 2 Ru; C to 1 Ru (×4); O to 2 Al and 1 Ru; O to 1 Al", "Al(C2H5)(acac)*": "Al to 2 Al and 1 Ru; C to 1 Ru (×3); H to 1 Ru; C to 1 Al and 1 Ru; O to 1 Al (×2)", "C2H5*": "C to 1 Al and 2 Ru; H to 1 Ru (×2); C to 1 Ru"}, "along_the_path": {"before": {"eV_against_the_top_on_the_structures_mesh": -0.06, "parting_Al1–C9_Å": 2.22, "bonded": "Al to 2 Al and 2 Ru; C to 1 Ru (×4); O to 2 Al and 1 Ru; O to 1 Al"}, "top": {"eV_against_the_top_on_the_structures_mesh": 0.0, "parting_Al1–C9_Å": 2.6, "bonded": "Al to 2 Al and 2 Ru; C to 1 Ru (×4); O to 2 Al and 1 Ru; O to 1 Al"}, "after": {"eV_against_the_top_on_the_structures_mesh": -0.18, "parting_Al1–C9_Å": 3.21, "bonded": "Al to 2 Al and 2 Ru; C to 2 Ru; H to 1 Ru; C to 1 Ru (×3); O to 2 Al and 1 Ru; O to 1 Al"}}, "at_the_top": {"bonds_to_the_slab_Å": {"Al1–Ru(s)": [2.53, 2.57], "Al1–Al(s)": [2.71, 3.08], "C9–Ru(s)": [2.23], "C20–Ru(s)": [2.11], "O21–Al(s)": [1.97, 2.2], "O21–Ru(s)": [2.21], "C22–Ru(s)": [2.19], "C24–Ru(s)": [2.3], "O29–Al(s)": [1.95]}, "own_bonds_Å": {"Al1–C2": 1.98, "C2–C5": 1.53, "C9–C12": 1.54, "C16–C20": 1.51, "C20–O21": 1.41, "C20–C22": 1.49, "C22–C24": 1.43, "C24–C25": 1.5, "Al1–O29": 1.88, "C24–O29": 1.42}, "bader_charge_e": -0.95, "bader_charges_e": {"Al1": 2.06, "C2": -0.64, "C5": 0.03, "C9": -0.28, "C12": 0.02, "C16": 0.03, "C20": 0.36, "O21": -1.27, "C22": -0.12, "C24": 0.35, "C25": 0.04, "O29": -1.43}, "work_function_eV": {"clean": 4.91, "with_it": 4.42}, "d_band_centre_of_the_bonded_atoms_when_clean_eV": -0.83, "largest_move_of_a_slab_atom_Å": 0.23, "wavenumbers_cm-1": "122i 51 68 86 103 111 132 138 146 166 180 191 196 216 224 227 235 243 256 261 289 312 338 358 380 420 448 503 513 548 558 571 585 603 762 811 850 877 898 920 932 941 962 984 989 1003 1014 1097 1118 1142 1159 1174 1177 1211 1218 1338 1354 1358 1361 1380 1391 1394 1412 1417 1422 1424 1433 1436 1442 1448 2668 2827 2898 2903 2904 2917 2919 2947 2954 2967 2970 2977 2983 2984 2999 3025 3029", "structure_Å": "Al1 0.00 0.00 2.01; C2 -0.86 0.25 3.78; H3 -0.11 0.69 4.46; H4 -1.06 -0.76 4.16; C5 -2.16 1.07 3.80; H6 -2.55 1.20 4.83; H7 -2.95 0.58 3.21; H8 -2.03 2.08 3.38; C9 1.93 1.73 2.26; H10 2.99 2.06 2.15; H11 2.05 0.84 2.92; C12 1.21 2.84 3.05; H13 1.36 3.82 2.58; H14 0.12 2.69 3.11; H15 1.60 2.91 4.08; C16 4.03 -2.01 3.05; H17 3.29 -1.23 3.28; H18 4.19 -2.62 3.95; H19 4.98 -1.52 2.78; C20 3.54 -2.87 1.92; O21 4.53 -3.71 1.36; C22 2.26 -3.62 2.09; H23 2.34 -4.55 2.67; C24 1.01 -2.94 2.16; C25 -0.05 -3.38 3.14; H26 -1.05 -3.03 2.85; H27 -0.08 -4.48 3.21; H28 0.18 -2.97 4.14; O29 1.07 -1.54 1.98; Al(s) -1.15 2.01 -0.01; Al(s) 1.27 -1.38 0.05; Ru(s) 1.29 1.25 0.18; Ru(s) -1.28 -0.56 -0.10; Ru(s) 3.71 -2.26 -0.09; Al(s) 6.20 -3.15 0.04; Al(s) 3.77 -4.95 0.03; Ru(s) 1.32 -4.02 0.15"}}, "notes": ["Whatever has over nine atoms other than H is in a wider cell than the rest. Each energy is taken against its own cell's clean slab.", "In RPBE the reactant lies above the free molecule at this structure, so that method's rates here mean little.", "No barrier was sought between the gas and its adsorbed state."], "run_times": ["a search for a fragment's poses with the learned potential PET-MAD (141 atoms): 2,121 s on 16 vCPUs (Intel Xeon).", "a search for a step's saddles with the learned potential PET-MAD, 2 runs (141 atoms): 2,466 to 3,116 s each on 16 vCPUs (AMD EPYC, Intel Xeon).", "rev-vdW-DF2 search for a saddle and its ends in our DFT code, with the learned potential PET-MAD choosing the steps, 3 runs (141 atoms): 861 to 2,767 s each on 16 vCPUs (AMD EPYC).", "rev-vdW-DF2 relaxation of a slab in our DFT code (112 atoms): 59 s on 16 vCPUs (Intel Xeon).", "rev-vdW-DF2 single point on a slab in our DFT code, with a search for lower electronic states, 3 runs (112 to 141 atoms): 43 to 1,091 s each on 16 vCPUs (AMD EPYC, Intel Xeon).", "r²SCAN+rVV10 single point on a slab in our DFT code, with a search for lower electronic states, 2 runs (112 to 141 atoms): 177 to 260 s each on 16 vCPUs (AMD EPYC).", "optB88-vdW single point on a slab in our DFT code, with a search for lower electronic states, 2 runs (112 to 141 atoms): 114 to 302 s each on 16 vCPUs (Intel Xeon).", "RPBE single point on a slab in our DFT code, with a search for lower electronic states, 2 runs (112 to 141 atoms): 69 to 99 s each on 16 vCPUs (AMD EPYC, Intel Xeon).", "searches for saddles and their ends with a learned potential, and not DFT (141 atoms): 38 s on one shared H100.", "rev-vdW-DF2 force constants of an adsorbate by finite differences in our DFT code, 5 runs (141 atoms): 853 to 2,742 s each on 16 vCPUs (AMD EPYC, Intel Xeon)."]}